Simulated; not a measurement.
{"formula": "BaMgCoF7", "space_group": "P2_1/c", "property": "magnetic ground state among collinear orders", "method": {"name": "r²SCAN+U (U = 2.3 eV on Co)", "program": "dft", "known_error": "On oxides and halides with a U in our tests, it told rightly whether a magnet has a net moment or is an antiferromagnet in 158 of 184, missed measured ordered moments by 0.3 μB on average, and gave an order to 10 of 11 that really have none. Its competing phases and elements may have used any of our builds. Put on one zero, their energies agreed within 0.13 meV per atom in nine of ten, but about one magnetic run in fifty ended in another state."}, "notes": ["The moments are spins alone, and a site's is that within a sphere whose radius is about 0.4 of its atom's shortest bond.", "A label such as F1 counts that element's sites, in the structure's order.", "In our tests on five chlorides and bromides, the gap in r²SCAN with a U was up to 1.5 eV too narrow. We have tested no fluoride, whose gap may be several eV too narrow."], "caution": "Some of these results are doubtful; see the notes after them.", "values": {"magnetic_order": "antiferromagnetic", "kind_of_order_is_decided_in_this_method": true, "net_moment_μB_per_formula_unit": 0.0, "site_moments_μB": {"Co": [3.1, -3.1], "F1": [0.08, -0.08], "F3": [0.09, -0.09], "F4": [0.11, -0.11], "F5": [0.18, -0.18], "F6": [0.08, -0.08], "F7": [0.08, -0.08]}, "list_of_orders": [{"order": "the ground state's order (spins opposed in all of the Co–Co pairs at 4.81 Å, all at 5.29 Å, half at 5.44 Å and all at 6.11 Å)", "energy_meV_per_magnetic_atom": -1.1}, {"order": "spins opposed in none of the Co–Co pairs at 4.81 Å, all at 5.29 Å, none at 5.44 Å and all at 6.11 Å", "energy_meV_per_magnetic_atom": -0.9}, {"order": "spins opposed in all of the Co–Co pairs at 4.81 Å, none at 5.29 Å, half at 5.44 Å and all at 6.11 Å", "energy_meV_per_magnetic_atom": -0.9}, {"order": "spins opposed in all of the Co–Co pairs at 4.81 Å, all at 5.29 Å, half at 5.44 Å and none at 6.11 Å", "energy_meV_per_magnetic_atom": -0.8}, {"order": "parallel spins", "energy_meV_per_magnetic_atom": 0}]}, "structure": {"cell": {"a": 5.569, "b": 9.79, "c": 9.454, "beta": 93.04}, "sites": [["Ba", "4e", 0.2334, 0.1845, 0.4989], ["Mg", "4e", 0.1965, 0.6034, 0.3105], ["Co", "4e", 0.3062, 0.6125, 0.6894], ["F", "4e", 0.0268, 0.7155, 0.752], ["F", "4e", 0.1185, 0.5408, 0.1241], ["F", "4e", 0.1262, 0.0479, 0.1302], ["F", "4e", 0.244, 0.6889, 0.5062], ["F", "4e", 0.3838, 0.5462, 0.866], ["F", "4e", 0.3858, 0.0531, 0.8745], ["F", "4e", 0.4758, 0.7173, 0.2502]], "relaxed_in": "r²SCAN+U (U = 2.3 eV on Co)", "starting_structure": "a calculated one from the Materials Project"}, "ground_state": {"method": "r²SCAN+U", "program": "dft", "energy_above_hull_meV_per_atom": 11}, "notes_on_the_results": {"notes": ["By their coarse meshes of k-points, the list's energies can be several meV off.", "Spins are opposed in all of the Co–Co pairs at 4.81 Å and in all at 5.29 Å. The spins form alternating (100) layers, 2.2 to 3.4 Å apart.", "This is the lowest state found from 12 collinear starts. The list's distances and energies, per Co, are from rougher runs with fewer k-points, on one structure close to the final one. With the two compared states relaxed and with the full k-points, this state lies 1.1 meV per Co below parallel spins. The list leaves out further states, from −0.4 up.", "The electrons with a U may settle in several states, and this is the lowest that a search found in this cell."]}}